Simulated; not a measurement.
{"formula": "Ti2Fe3As2", "space_group": "R3m", "property": "piezoelectric response", "method": {"name": "r²SCAN, from the Berry phases and stresses of strained cells, the Born charges and the vibrations at Γ, at 0 K", "program": "dft", "known_error": "In our tests of r²SCAN on three crystals like wurtzite, d₃₃ was 2 to 20% from the measured one, and a soft crystal's coefficients, or those whose electrons' and atoms' parts largely cancel, can be much further off."}, "notes": ["The coefficients are the independent ones of one domain, in Voigt's notation, with x along a and y in the plane of a and b. e is for a held strain, and d for a free crystal. Both change sign in the inverted crystal.", "The remaining notes are on the crystal's structure and ground state.", "r²SCAN puts the magnetic metals Cr, Fe and Co too low in energy beside many of their compounds, so one that has been made can seem unstable, most of all where that element is among its competing phases."], "values": {"largest_longitudinal_e_C_per_m2": 0.57, "largest_longitudinal_d_pC_per_N": 2.7, "largest_shear_d_pC_per_N": 5.4, "size_of_hydrostatic_d_pC_per_N": 0.3, "largest_longitudinal_g_mV_m_per_N": 5.4, "largest_thickness_coupling_k2_percent": 0.2, "largest_shear_thickness_coupling_k2_percent": 0.5, "largest_clamped_film_e31f_C_per_m2": 0.64, "largest_harvesting_figure_GPa": 0.82, "e_C_per_m2": {"e15": 0.41, "e22": 0.42, "e31": -0.06, "e33": -0.04}, "d_pC_per_N": {"d15": 3.9, "d22": 1.9, "d31": -0.1, "d33": 0.0}, "elastic_constants_GPa": {"C11": 368, "C12": 129, "C13": 129, "C33": 348, "C44": 110, "C14": 6.0}}, "structure": {"cell": {"a": 4, "c": 19.48}, "sites": [["Ti", "3a", 0, 0, 0], ["Ti", "3a", 0, 0, 0.4894], ["Fe", "3a", 0, 0, 0.1237], ["Fe", "3a", 0, 0, 0.617], ["Fe", "3a", 0, 0, 0.8718], ["As", "3a", 0, 0, 0.2503], ["As", "3a", 0, 0, 0.7419]], "relaxed_in": "r²SCAN", "starting_structure": "a calculated one from the Open Quantum Materials Database"}, "ground_state": {"method": "r²SCAN", "program": "dft", "energy_above_hull_meV_per_atom": 227, "magnetic_order": "none"}, "notes_on_the_results": {"notes": ["The longitudinal e is largest in size along (x, y, z) = (0.00, 0.93, 0.37), at +0.57 C/m². Of that, +0.25 comes from the electrons with the atoms held, and +0.32 from the atoms' shifts, to which the vibration at 273 cm⁻¹ (59% Fe and 35% As, by kinetic energy) gives +0.38.", "A plate's most nearly longitudinal thickness vibration has a coupling k² of up to 0.2%, with the plate's normal along (x, y, z) = (0.00, 0.92, 0.40). Along it, the static permittivity with the cell held is 56.7, and the stiffness against stretching is 355 GPa. A shear thickness vibration's k² is up to 0.5%, with the normal along a. Its motion is along (x, y, z) = (0.00, −0.42, 0.91), with an e of 0.54 C/m² in size and a stiffness at zero field of 107 GPa. The static permittivity along that normal is 57.6.", "In a film that its substrate holds in the plane, the transverse coefficient e₃₁,f, which is the charge on its faces for a stretch in the plane, is up to 0.64 C/m² in size, with the film's normal along (x, y, z) = (0.00, 0.96, 0.27). With that normal, e₃₁,f is −0.64 C/m² for a stretch along (x, y, z) = (1.00, 0.00, 0.00), against −0.40 for one across that. Of the −0.64, −0.29 comes from the electrons with the atoms held, and −0.35 from the atoms' shifts, to which the vibration at 273 cm⁻¹ (59% Fe and 35% As, by kinetic energy) gives −0.18. The harvesting figure e₃₁,f²/ε is up to 0.82 GPa, with the normal along (x, y, z) = (0.00, 0.96, 0.28), where the film's relative permittivity is 57.3.", "In size, the largest longitudinal d is 2.7 pC/N, along (x, y, z) = (0.00, 0.92, 0.39). The largest voltage coefficient g of a plate with electrodes on its faces, which is d over the free crystal's permittivity, both along its normal, is 5.4 mV m/N, along (x, y, z) = (0.00, 0.91, 0.41). The largest shear coefficient of any cut is 5.4 pC/N in size, with the field along a, and the shear in a plane that contains the field. The hydrostatic coefficient, which is the polarisation that an equal pressure on all sides gives, is 0.3 pC/N in size. For a field along the polar axis, in whichever sense gives the larger result, the least of the three principal strain coefficients is 0.0 pC/N. That is no further from zero than its error of 0.8 pC/N, so its sign isn't settled.", "The remaining notes are on the crystal's structure and ground state.", "At its size, the gap in r²SCAN is typically 20 to 40% too narrow, by our tests, and can be under half the real one."]}, "run_times": {"this_property": ["r²SCAN DFPT Γ-point phonons, permittivity and Born charges with their ground state (7 atoms, 256 k-points, further k-points of its own for the field's response): 27 s on 16 vCPUs (Intel Xeon).", "r²SCAN single point with Berry-phase polarisation, 5 runs (7 atoms, 9×9×9 k-mesh): 32 to 76 s each on 4 vCPUs (Intel Xeon), summing to 5.2 min.", "Together these used 28 vCPU-minutes."]}}